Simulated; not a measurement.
{"formula": "GaSn4Se6", "space_group": "Cc", "property": "plasma frequency and Fermi velocity", "method": {"name": "r²SCAN+rVV10", "program": "The DFT code and BoltzTraP2 26.3.1", "known_error": "In our tests on 28 metals, its plasma frequencies missed the measured ones by 13% in the median and were mostly too high, most of all in the magnets Fe and FeSn, at 1.7 and 2.6 times the measured."}, "notes": ["BoltzTraP2 interpolated the bands from 694 irreducible k-points. The sums over the Fermi surface are at 300 K, without spin–orbit coupling. The plasma frequency is Drude's, unscreened. All electrons are taken to have one mean free path λ, which isn't calculated. Correlations that make electrons heavier are left out."], "values": {"plasma_frequency_eV": 1.75, "rms_fermi_velocity_1e5_m_per_s": 5.04, "resistivity_times_mean_free_path_1e-16_ohm_m2": 82.9, "lowest_plasma_frequency_eV": 0.37, "highest_plasma_frequency_eV": 2.63, "resistivity_times_mean_free_path_along_best_axis_1e-16_ohm_m2": 37.0, "resistivity_times_mean_free_path_along_worst_axis_1e-16_ohm_m2": null}, "structure": {"cell": {"a": 15.16, "b": 7.566, "c": 12.797, "beta": 117.72}, "sites": [["Ga", "4a", 0, 0.2002, 0], ["Sn", "4a", 0.033, 0.3531, 0.6066], ["Sn", "4a", 0.225, 0.4999, 0.9361], ["Sn", "4a", 0.2604, 0.0994, 0.2164], ["Sn", "4a", 0.4069, 0.2993, 0.7408], ["Se", "4a", 0.0361, 0.4568, 0.9129], ["Se", "4a", 0.0442, 0.0803, 0.4571], ["Se", "4a", 0.0906, 0.2393, 0.2079], ["Se", "4a", 0.2286, 0.276, 0.7799], ["Se", "4a", 0.3336, 0.1999, 0.4465], ["Se", "4a", 0.3595, 0.3701, 0.1435]], "relaxed_in": "r²SCAN+rVV10", "starting_structure": "a calculated one from the Alexandria database"}, "ground_state": {"method": "r²SCAN+rVV10", "program": "dft", "energy_above_hull_meV_per_atom": 109, "magnetic_order": "none"}, "notes_on_the_results": {"notes": ["The plasma frequency is 2.63 eV along a, 1.44 along b and 0.37 normal to the ab plane, with a root mean square of 1.75. On their own k-mesh, these sums have 0.14 states per eV and atom at the Fermi level.", "The resistivity times λ is 37.0 × 10⁻¹⁶ Ω m² along a, 117 along b and 1600 normal to the ab plane, with a harmonic mean of 82.9. A product of over 999 isn't given as a value, since it is only rough, and the k-mesh's noise can make it far too low.", "The remaining notes are on the crystal's structure and ground state.", "The ground state's Fermi level lies about 0.6 eV below a gap of about 0.4 eV, with 2 holes between them for every 22 atoms."]}, "run_times": {"this_property": ["r²SCAN+rVV10 single point with band energies, 7 runs (22 atoms, 81 k-points): from 56 s (bands at 37 k-points) to 4.0 min (bands at 694 k-points) on 16 vCPUs, summing to 19 min.", "BoltzTraP2, band interpolation and Boltzmann transport, 4 runs (22 atoms, 2 bands): from 2 s (37 irreducible k-points) to 3 s (694 irreducible k-points) on 4 vCPUs (AMD EPYC), summing to 10 s.", "Together these used 5.0 vCPU-hours."]}}